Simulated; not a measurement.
{"formula": "Mn2Pd3Al", "space_group": "P2/m", "property": "relaxed structure and formation energy", "method": {"name": "r²SCAN", "program": "dft", "known_error": "On magnetic metals in our tests, it missed measured formation enthalpies by 0.08 eV per atom and volumes by 2% on average. Its competing phases and elements may have used any of our builds. Put on one zero, their energies agreed within 0.13 meV per atom in nine of ten, but about one magnetic run in fifty ended in another state."}, "notes": ["A learned potential took the relaxation's first steps, and DFT finished it. No distortion of lower symmetry was looked for, except any that an order of spins or orbitals brings, so the crystal may be unstable against one.", "The hull is built from a list of measured and predicted phases of these elements, in the same method. Most of those were relaxed by a learned potential and then loosely by DFT, which in a few left the potential's cell as it was.", "In our tests the cohesive energies of 22 transition metals missed by 0.4 eV per atom on average, and a compound carries its elements' errors in proportion.", "The states at the Fermi level are averaged over about 0.1 eV.", "A label such as Pd1 counts that element's sites, in the structure's order.", "The formation energy is relative to antiferromagnetic δ-Mn (lower in r²SCAN than its usual form), fcc Pd (ferromagnetic in r²SCAN, unlike the real metal; the moments lower that metal by about 10 meV per Pd atom) and fcc Al.", "Our list of phases has no other structure of this formula, so none was compared.", "r²SCAN can give a metal moments that are too large, or that the real one lacks, and can choose the wrong order.", "r²SCAN's large moments on Mn made several metals' volumes over 5% too large in our tests."], "values": {"formation_energy_eV_per_atom": -0.656, "energy_above_hull_meV_per_atom": 16, "cohesive_energy_eV_per_atom": 4.38, "band_gap_eV": 0.0, "states_at_fermi_level_per_eV_per_atom": 0.33, "unenhanced_sommerfeld_coefficient_mJ_per_K2_per_mol_of_atoms": 0.77, "density_g_per_cm3": 8.67, "volume_Å3_per_atom": 14.56, "magnetic_order": "antiferromagnetic", "kind_of_order_is_decided_in_this_method": true, "net_moment_μB_per_formula_unit": 0.0, "dimensions_of_bonding": 3, "is_polar": false, "nearest_neighbours_Å": {"Pd–Al": 2.6, "Mn–Pd": 2.67}, "neighbours": {"Mn": "8 Pd at 2.67 to 2.74 Å, 3 Mn (1 at 2.73 and 2 at 2.87 Å) and 1 Al at 2.99 Å [cuboctahedron]", "Pd1": "4 Al at 2.68 Å, 4 Mn at 2.73 Å and 4 Pd (2 at 2.87 and 2 at 2.89 Å) [cuboctahedron]", "Pd2": "2 Al at 2.60 Å, 6 Mn (2 at 2.67, 2 at 2.71 and 2 at 2.74 Å) and 4 Pd (2 at 2.87, 1 at 2.89 and 1 at 2.94 Å)", "Al": "8 Pd (4 at 2.60 and 4 at 2.68 Å), 2 Al at 2.87 Å and 2 Mn at 2.99 Å [cuboctahedron]"}, "lowest_mixture_of_other_formulas": [{"formula": "MnPd", "space_group": "P4/mmm", "share_of_atoms": 0.667, "formation_energy_eV_per_atom": -0.544, "structure_is_from": "the Materials Project"}, {"formula": "PdAl", "space_group": "P2_13", "share_of_atoms": 0.333, "formation_energy_eV_per_atom": -0.926, "structure_is_from": "the Materials Project"}], "energy_above_that_mixture_meV_per_atom": 16}, "structure": {"cell": {"a": 4.537, "b": 2.869, "c": 6.788, "beta": 98.52}, "sites": [["Mn", "2m", 0.1551, 0, 0.3424], ["Pd", "1b", 0, 0.5, 0], ["Pd", "2n", 0.3559, 0.5, 0.6802], ["Al", "1d", 0.5, 0, 0]], "relaxed_in": "r²SCAN", "before_relaxation": {"source": "a calculated one from the Alexandria database", "space_group": "Cmmm", "cell": {"a": 4.145, "b": 12.203, "c": 3.531}, "sites": [["Mn", "4i", 0, 0.3329, 0], ["Pd", "2c", 0.5, 0, 0.5], ["Pd", "4j", 0, 0.164, 0.5], ["Al", "2a", 0, 0, 0]]}}, "notes_on_the_results": {"notes": ["The crystal's relaxation began in space group Cmmm with 6 atoms in the primitive cell, and didn't keep that symmetry."]}, "run_times": {"relaxation_and_ground_state": ["The learned potential PET-OMat, first guess at the structure, which DFT may not use (6 atoms): 7 s on 4 vCPUs (AMD EPYC).", "r²SCAN single point, 27 runs (spin-polarised): from 11 s (6 atoms, 96 k-points) to 43 s (6 atoms, 972 k-points) on 4 vCPUs, summing to 8.4 min.", "r²SCAN single point, 10 runs (12 atoms, spin-polarised): from 6 s (192 k-points, light settings) to 39 s (486 k-points) on 16 vCPUs, summing to 2.8 min.", "r²SCAN relaxation, 11 runs (spin-polarised): from 6 s (6 atoms, 432 k-points, 5 steps) to 44 s (12 atoms, 240 k-points, 9 steps) on 16 vCPUs, summing to 4.6 min.", "r²SCAN single point with band energies (12 atoms, 486 k-points, bands at 320 k-points, spin-polarised): 31 s on 16 vCPUs (AMD EPYC).", "Together these used 2.7 vCPU-hours."]}}